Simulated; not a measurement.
{"formula": "LaRhAsF", "space_group": "P4/nmm", "property": "orbital make-up of the electronic states", "method": {"name": "r²SCAN, with Löwdin's projections of the states", "program": "our DFT code", "known_error": "In our tests on 61 crystals, our DFT code and VASP agreed within 0.05 eV on a centre and 1 point on a share nine times in ten, but another choice of orbitals often changes a share by 10 to 60% of itself, and typically moves a centre by 0.1 eV, or by 0.3 for an early metal's d and 0.7 for a metal's p."}, "notes": ["Our DFT code projects the states on free atoms' orbitals, made orthogonal by Löwdin's method, and our own script averages over energy, so counts and shares are approximate.", "A shell's centre is the mean energy of the middle 80% of its filled states, over all its element's atoms, and its marks are the means around their 10% and 90% points. Its count includes its share of the bonds, so a formally empty shell has one too.", "What a shell has below the lowest energy that is counted, as in the 2s bands of N, O and F, is left out, so its count can be short.", "Energies are from the Fermi level, and states are counted down to −12 eV, or −17 for As 4s. A shell may have gaps between its marks, so its centre is a mean and needn't be a level. Weight in a distant band can pull a mark far out, and the centre too.", "Densities of states are of both spins, and are converged to about 5%, except beside narrow peaks and in dips. Those at the Fermi level are averaged over about 0.1 eV, so beside a steep edge they take in its tail.", "The rest of the states lies in shells that aren't named, such as most elements' outer s, or in no orbital, as between the atoms. Most metals' empty p shells aren't projected on, so their neighbours' counts and shares take in part of that weight.", "The d shell of La is wide enough to take in part of the neighbours' states, so its weight in the filled states and at the Fermi level can be too high.", "The f shell of La is empty in the free atom, so its count is mixed in from other states, and its weight in the filled states and at the Fermi level depends much on the projection."], "structure": {"origin_choice": 2, "cell": {"a": 4.034, "c": 8.736}, "sites": [["La", "2c", 0.25, 0.25, 0.3141], ["Rh", "2a", 0.75, 0.25, 0], ["As", "2c", 0.25, 0.25, 0.8348], ["F", "2b", 0.75, 0.25, 0.5]], "relaxed_in": "r²SCAN", "starting_structure": "a calculated one from the Alexandria database"}, "values": {"filled_shells": {"La 5d": {"electrons_per_atom": 1.6, "centre_eV": -3.65, "lower_mark_eV": -8.2, "upper_mark_eV": -0.3}, "La 4f": {"electrons_per_atom": 0.2, "centre_eV": -2.71, "lower_mark_eV": -7.5, "upper_mark_eV": -0.2}, "Rh 4d": {"electrons_per_atom": 8.2, "centre_eV": -3.22, "lower_mark_eV": -5.3, "upper_mark_eV": -1.3}, "As 4s": {"electrons_per_atom": 1.5, "centre_eV": -12.02, "lower_mark_eV": -12.4, "upper_mark_eV": -8.5}, "As 4p": {"electrons_per_atom": 3.5, "centre_eV": -4.18, "lower_mark_eV": -5.8, "upper_mark_eV": -1.3}, "F 2p": {"electrons_per_atom": 5.5, "centre_eV": -7.41, "lower_mark_eV": -8.0, "upper_mark_eV": -6.7}}, "states_at_the_fermi_level_per_eV_per_atom": 0.29, "mean_states_per_eV_per_atom_in_ranges_from_the_fermi_level": {"−1.5 to 0 eV": 0.36, "−0.3 to 0 eV": 0.35, "0 to 0.3 eV": 0.63, "0 to 1.5 eV": 0.37}, "shares_at_the_fermi_level_percent": {"Rh 4d": 35, "La 5d": 31, "As 4p": 20, "La 4f": 8, "F 2p": 1, "the rest": 4}, "states_at_the_fermi_level_per_eV_per_atom_of_its_element": {"La 5d": 0.35, "La 4f": 0.092, "Rh 4d": 0.4, "As 4s": 0.004, "As 4p": 0.23, "F 2p": 0.014}}, "ground_state": {"method": "r²SCAN", "program": "our DFT code", "energy_above_hull_meV_per_atom": 52, "magnetic_order": "none"}, "notes_on_the_results": {"notes": ["Within 1.5 eV of the Fermi level the density of states, per eV and atom and averaged over about 0.1 eV, is highest (1.11) at +0.45 eV. It stays above half of that from +0.12 to +0.58 eV. Within 1.5 eV of the Fermi level it is lowest (0.045) at +1.00 eV."]}, "run_times": {"this_property": ["Our DFT code, r²SCAN single point with density of states (8 atoms, 324 k-points, 2,048-point k-mesh for the density of states): 14 s on 16 vCPUs (AMD EPYC)."]}}